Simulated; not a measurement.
{"formula": "SrSn5", "space_group": "Immm", "property": "electric field gradients and quadrupole couplings", "method": {"name": "r²SCAN", "program": "dft", "known_error": "In our tests on 74 crystals, 83 quadrupole couplings of various elements lay typically 10% from the measured ones, and within 25% four times in five, though small ones can be far off."}, "notes": ["The gradients are for atoms at rest. Vzz is the tensor's principal value of largest size. A coupling is the size of eQVzz/h, for the isotope's tabulated quadrupole moment Q (Stone, IAEA, INDC(NDS)-0833, 2021). A site's number counts its element's sites in the structure's order.", "Spin–orbit coupling is left out, which can move the gradients at and beside Sn. In our tests it moved some heavy elements' by next to nothing, and Bi's in Bi₂Se₃ by over half.", "The remaining notes are on the crystal's structure and ground state.", "r²SCAN puts grey tin, the reference for Sn, about 0.1 eV per atom too far below white tin, the metal (against the real difference in Mehl et al., arXiv:2010.07168). So a metal's formation energy can be about 0.1 eV too high for each Sn atom, as our fit to measured intermetallics also finds, with a wide scatter. That changes its energy above the hull only where elemental Sn is a competing phase."], "caution": "Some of these results are doubtful; see the notes after them.", "structure": {"cell": {"a": 4.521, "b": 7.132, "c": 11.007}, "sites": [["Sr", "2a", 0, 0, 0], ["Sn", "2d", 0.5, 0, 0.5], ["Sn", "8l", 0, 0.2064, 0.3354]], "relaxed_in": "r²SCAN", "starting_structure": "a calculated one from the Alexandria database"}, "values": {"sites": {"Sr": {"Vzz_1e21_V_per_m2": -2.11, "asymmetry": 0.67, "Vzz_axis": "along b (towards a neighbouring Sn)", "isotope": "87Sr", "quadrupole_coupling_size_MHz": 15.5, "highest_NQR_line_MHz": 2.49}, "Sn1": {"Vzz_1e21_V_per_m2": -14.6, "asymmetry": 0.29}, "Sn2": {"Vzz_1e21_V_per_m2": 9.13, "asymmetry": 0.89}}}, "ground_state": {"method": "r²SCAN", "program": "dft", "energy_above_hull_meV_per_atom": 70, "magnetic_order": "none"}, "notes_on_the_results": {"notes": ["At Sn1 and Sn2, a coarser mesh of k-points may change the gradient by up to a quarter, or by 0.04 × 10²¹ V/m² where it is small.", "Where the asymmetry is near 1, Vzz's sign and axis say little.", "The remaining notes are on the crystal's structure and ground state.", "Learned potentials relaxed some other structures of this formula and put them higher, and DFT didn't calculate them, so one may still be lower."]}, "run_times": {"this_property": ["r²SCAN single point with electric field gradients, 2 runs (6 atoms): 8 s (1,080 k-points) and 12 s (2,400 k-points) on 16 vCPUs (AMD EPYC)."]}}